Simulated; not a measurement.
{"formula": "C20H14N2O2", "space_group": "P-1", "property": "point defect", "of": {"defect": "S on O's site", "site": ["O", "2i", 0.4129, 0.4714, 0.7319]}, "method": {"name": "HSE06 supercell at one k-point, with the atoms held where r²SCAN+rVV10 left them after a search in PBEsol, and corrected for its size", "program": "VASP 6.6.1, with our DFT code for the band gap and the permittivities, and pydefect 0.10.1 for the correction"}, "notes": ["Charges from +2 to −2 were calculated, in a supercell of 152 atoms whose images lie 9.7 Å apart. There, at one mean-value k-point, away from Γ, VASP relaxed 15 defect structures with PBEsol, and then, with r²SCAN+rVV10, the best at each charge that the defect held. A relaxation stops, often at its first step in the second functional, once it is predicted to gain under 4 meV more in the first or 8 meV in the second, and that gain is counted. One that runs out of steps may have up to 50 meV left. The size correction (after Kumagai and Oba) uses a static permittivity of 2.7 to 4.7 by axis. Of two sites it is on the one that is lowest at a charge of 0, by 0.01 eV in PBEsol. Its other charges were started only there, and on another site its levels may differ.", "An electron that might trap itself beside it wasn't sought. Only the nearest neighbours are listed, so longer bonds may be left out."], "caution": "Some of these results are doubtful; see the notes after them.", "structure": {"cell": {"a": 5.79, "b": 8.641, "c": 14.872, "alpha": 74.18, "beta": 80.84, "gamma": 81.81}, "sites": [["C", "2i", 0.0065, 0.2433, 0.3173], ["C", "2i", 0.0254, 0.8387, 0.7533], ["C", "2i", 0.0552, 0.7647, 0.5233], ["C", "2i", 0.0635, 0.0219, 0.8786], ["C", "2i", 0.0952, 0.2975, 0.6312], ["C", "2i", 0.1114, 0.778, 0.358], ["C", "2i", 0.1157, 0.505, 0.1361], ["C", "2i", 0.1424, 0.0494, 0.1144], ["C", "2i", 0.148, 0.3171, 0.465], ["C", "2i", 0.1588, 0.1403, 0.1761], ["C", "2i", 0.173, 0.361, 0.3027], ["C", "2i", 0.1853, 0.8109, 0.4336], ["C", "2i", 0.1838, 0.6095, 0.0504], ["C", "2i", 0.2246, 0.3434, 0.5443], ["C", "2i", 0.2288, 0.9181, 0.7445], ["C", "2i", 0.251, 0.4678, 0.2112], ["C", "2i", 0.2479, 1.005, 0.8093], ["C", "2i", 0.3926, 0.6803, 0.0374], ["C", "2i", 0.4557, 0.548, 0.1982], ["C", "2i", 0.4736, 0.3493, 0.8894], ["H", "2i", 0.0478, 0.5481, 0.8533], ["H", "2i", 0.0757, 0.095, 0.9261], ["H", "2i", 0.0748, 0.6371, -0.0059], ["H", "2i", 0.1509, 0.3216, 0.6918], ["H", "2i", 0.2103, 0.8127, 0.2886], ["H", "2i", 0.2901, 0.0308, 0.0623], ["H", "2i", 0.3198, 0.1931, 0.1723], ["H", "2i", 0.3393, 0.8742, 0.4252], ["H", "2i", 0.3132, 0.293, 0.8974], ["H", "2i", 0.3393, 0.8782, 0.6265], ["H", "2i", 0.3814, 0.4043, 0.5348], ["H", "2i", 0.4048, 0.0656, 0.8002], ["H", "2i", 0.4481, 0.7608, 0.9699], ["H", "2i", 0.5105, 0.5276, 0.6731], ["O", "2i", 0.4129, 0.4714, 0.7319], ["O", "2i", 0.4048, 0.9165, 0.674], ["N", "2i", 0.1132, 0.805, 0.5981], ["N", "2i", 0.2521, 0.3814, 0.3771]], "relaxed_in": "r²SCAN+rVV10", "starting_structure": "a measured one from the Crystallography Open Database"}, "values": {"host_band_gap_eV": 2.61, "stable_charges": [0], "further_charges_may_be_stable": true, "transition_levels": []}, "ground_state": {"method": "r²SCAN+rVV10", "program": "our DFT code", "energy_above_hull_meV_per_atom": 206, "magnetic_order": "none"}, "notes_on_the_results": {"notes": ["VASP then ran HSE06 on two of the defect's structures and on the perfect cell, with the atoms held. Those are the states that were stable in r²SCAN or might become so, and the hybrid hasn't tested any other charge. The valence-band top is the perfect cell's highest level, moved by r²SCAN's step from its k-point to the true top, and the gap of 2.6 eV is HSE06's by our DFT code.", "A charge of +1 isn't counted, since its last carriers may belong to the host, and stay near the defect only in so small a cell. But it may be a real state of the defect.", "As the Fermi level rises through the gap, the defect's charge seems to go from +1 to 0. (+1/0) isn't settled, and came out 0.07 eV above the valence-band top and 2.53 eV below the conduction-band bottom. No negative state was found to be stable in the gap.", "Counting from the valence-band top, the study from r²SCAN+rVV10's energies, in the same gap, has no level in the gap.", "At a charge of 0, it has 1 C at 1.72 Å and 1 H at 1.82 Å, where O had 1 H at 1.00 Å and 1 C at 1.34 Å, and lies 0.3 Å off the site, and one H atom has moved 0.7 Å away from the defect's site. At a charge of +1, with one unpaired electron and 40% of the atoms' spin on one S, it has 1 C at 1.71 Å and 1 H at 1.95 Å, where O had 1 H at 1.00 Å and 1 C at 1.34 Å, and lies 0.3 Å off the site, and one H atom has moved 0.8 Å away from the defect's site.", "HSE06 often makes so wide a gap too narrow, by a few tenths of an eV or, in the widest, by over 2 eV, so levels may lie further from one edge or both than is given, and one just inside the true gap may be missed.", "The remaining notes are on the crystal's structure and ground state.", "In our tests on crystals of molecules, so narrow a gap in r²SCAN+rVV10 was typically 25 to 40% narrower than HSE06's, which may itself be too narrow."], "on_the_method": {"known_error": "This sort of defect wasn't checked systematically, but donors' levels deeper than 0.1 eV were 0.3 eV from measured ones on average, and anion vacancies' 0.5 eV."}}, "run_times": {"this_property": ["Our DFT code, r²SCAN single point, 2 runs (76 atoms): 13 s (18 k-points) and 25 s (64 k-points) on 16 vCPUs (Intel Xeon).", "Our DFT code, r²SCAN single point with band energies, 3 runs (76 atoms): from 19 s (30 k-points, bands at 4 k-points) to 38 s (18 k-points, bands at 70 k-points) on 16 vCPUs (Intel Xeon), summing to 79 s.", "Our DFT code, HSE06 single point with band energies (76 atoms, 18 k-points, bands at 4 k-points): 6.3 min on 32 vCPUs (Intel Xeon).", "Our DFT code, r²SCAN DFPT Γ-point phonons, permittivity and Born charges with their ground state (76 atoms, 24 k-points, further k-points of its own for the field's response): 4.9 min on 16 vCPUs (Intel Xeon).", "pydefect, finite-size charge corrections, 13 runs: 2 to 3 s each on 4 vCPUs, summing to 29 s.", "Its runs, timed or not, include those on the perfect crystal, and the semilocal search for the defect's structures."]}}